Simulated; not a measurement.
{"film": "amorphous La₂Si₂O₇", "guest": "Mo", "method": "Plane-wave PAW DFT in our DFT code, at Γ, in fixed periodic cells with one added atom of the guest. Many starts were proposed by a learned potential, and r²SCAN found every structure here, with a cutoff of 330 eV, coarse grids and a held total spin. Energies are single points at those structures, with a free spin and the program's search for lower electronic states, in r²SCAN, r²SCAN+rVV10 and PBEsol at 570 eV, and in HSE06 and DD-PBE0 at 510 eV. (The cutoffs are smooth, and the program's warnings quote their upper ends, 10% higher.) Another method may prefer another site, spin or path than r²SCAN's. DD-PBE0 is PBE0 with 1/ε∞ of exact exchange, here 0.31. A full shell with a wide gap was tested for a magnetic state only in r²SCAN. There is no spin–orbit coupling, and no thermal or zero-point term. A cell's highest filled and lowest empty Kohn–Sham levels are given where they lie at the guest, shifted for its images, which can put them outside the gap.", "cells": "The film is modelled by 6 periodic cells, with no surface, which were chosen from 8 for a low energy, a wide gap and few dangling bonds. First the learned potential PET-MAD-S 1.6 quenched them from the melt at a median rate of about 70 K/ps, with springs to keep hot anions from pairing. r²SCAN, in an earlier build of our DFT code, then aged each by keeping whichever of over 100 local disturbances lowered it, and r²SCAN+rVV10 relaxed it to zero stress. This record uses 2 of them.", "check_against_measurements": "We found no measured energy of solution or charge level to check these against. Ten ions' bonds in silica, two silicate glasses and As₂Se₃ were a mean of 3.7% from those in X-ray absorption, and mostly too long, which missed our mark of 3%. The measured ions have compensating charges nearby, which these lack, and six are in a glass of another composition.", "known_errors": "Cells scatter by a median 0.14 eV, and in 10 trials another seed's first search moved the stablest energy by a mean of 0.15 eV (each about 6% of a typical one), and at worst by 0.65 eV. In cells four times as large, 9 energies at charge +1 moved by a mean of 0.02 eV (about 1%), 16 at +2 by 0.10 eV (2%), and 10 at higher charges by 0.25 eV (5%), and at worst by 0.53 eV. About a tenth of charged sites have a potential that is centred away from the guest, and can be further off. VASP's r²SCAN, at the same structures, differed from 21 energies of solution by a mean of 0.04 eV (1.5%). A search twice as hard found a site over 0.1 eV lower for 16 of 81 charges, and ended that much higher for 3. Real films have rarer and deeper sites, and other defects, than a few small cells do, and their density may differ.", "film_alone": {"atoms_in_a_cell": {"La": 20, "O": 70, "Si": 20}, "density_g_per_cm3": 4.71, "r²SCAN_permittivity_at_Γ_as_a_median_of_three_cells": {"static": 13.55, "optical": 3.24}, "gap_at_Γ_eV": {"r²SCAN": 4.78, "r²SCAN+rVV10": 4.72, "PBEsol": 4.19, "HSE06": 6.01, "DD-PBE0": 7.32}}, "definitions": "An energy of solution is that of moving one atom from its own crystal (bcc Mo, relaxed in each semilocal method on a dense mesh), or from the vacuum, to the lowest site found in a cell. Any electrons go to or from the middle of that method's gap. A real contact sets another Fermi level, and each eV higher adds the charge × 1 eV, so a negative energy needn't mean that the metal dissolves. A charge is the whole cell's, and needn't be the guest's oxidation state. Its images are corrected by Kumagai and Oba's scheme. Charges from 0 to +5 were tried. A learned potential relaxed over 100 starts in a cell, in its voids and its bonds, and at each charge r²SCAN relaxed the lowest few and some others. In cell 1 r²SCAN also started from low sites found there for W and Mg. In cell 2 r²SCAN also started from low sites found there for Fe, Pt and Cr. The guest replaces no atom, so a slow reaction with the film could end lower. A charge has values only if r²SCAN leaves no loose electron, hole or spin in the film in at least half of the cells, though the film's own bonds may take up or give a pair of electrons. A level under 0 or over the gap lies in a band. Two of the film's atoms count as bonded up to 0.33 Å over their covalent radii's sum, unless both are Si, Ge, B or P and they share two or more N, O or C neighbours. A bond is listed as broken or made only if their distance also changes by over 0.5 Å, and a metal's contacts with metals, Si or Ge aren't listed.", "stablest_charge_at_mid-gap": {"r²SCAN": "+4", "r²SCAN+rVV10": "+4", "PBEsol": "+5", "HSE06": "+4", "DD-PBE0": "+4"}, "its_mean_energy_of_solution_eV": {"from_its_crystal": {"r²SCAN": -0.06, "r²SCAN+rVV10": -0.26, "PBEsol": 0.38}, "from_the_free_atom": {"r²SCAN": -5.67, "r²SCAN+rVV10": -6.25, "PBEsol": -6.74, "HSE06": -5.79, "DD-PBE0": -6.1}}, "references'_moments_μB": {"the_free_atom": 6.0}, "mean_charge_levels_over_the_valence_edge_eV": {"r²SCAN": {"+5/+4": 2.23, "+4/+2": 2.79, "+2/+1": 3.88, "+1/0": 4.06}, "r²SCAN+rVV10": {"+5/+4": 2.21, "+4/+2": 2.77, "+2/+1": 3.86, "+1/0": 4.05}, "PBEsol": {"+5/+4": 2.21, "+4/+3": 2.51, "+3/+2": 2.84, "+2/+1": 3.35, "+1/0": 3.7}, "HSE06": {"+5/+4": 2.92, "+4/+3": 3.55, "+3/+2": 3.57, "+2/0": 4.71}, "DD-PBE0": {"+5/+4": 3.58, "+4/+2": 4.28, "+2/0": 5.48}}, "methods_agree_on": {"the_stablest_charge": false, "the_sign_from_its_crystal": false, "the_sign_from_the_free_atom": true}, "by_charge": {"0": {"mean_from_its_crystal_eV": {"r²SCAN+rVV10": 3.74, "PBEsol": 4.51}, "mean_from_the_free_atom_eV": {"r²SCAN+rVV10": -2.25, "PBEsol": -2.6, "HSE06": -1.26, "DD-PBE0": -1.23}, "r²SCAN_lowest_sites": {"cell 1": {"film's_bonds_changed": {"broken": {"La–O": 11, "Si–O": 2}, "made": {"La–O": 12, "Si–O": 1}}, "neighbours_Å": "O 2.07, O 2.19, O 2.40, O 2.45, Si 2.57", "guest's_Bader_charge_e": 1.05, "cell's_moment_μB": 4.0, "guest's_Hirshfeld_moment_μB": 3.2, "highest_filled_level": {"over_the_film's_valence_edge_eV": 2.51, "share_on_the_guest": 0.67}, "lowest_empty_level": {"over_the_film's_valence_edge_eV": 4.5, "share_on_the_guest": 0.39}, "atoms_within_3.6_Å_of_the_guest_xyz": "O 1.68 0.22 1.18; O -1.77 0.42 -1.22; O -0.40 2.35 -0.21; O -1.03 0.25 2.22; Si 1.50 -0.63 -1.99; Si -1.46 2.05 -1.38; O -0.99 -2.36 2.21; O 2.65 0.59 -2.03; Si 2.13 1.36 2.31; Si -1.80 -1.07 2.72; La 1.39 -1.69 2.74; O 0.69 -0.81 -3.43"}, "cell 2": {"from_its_crystal_eV": 4.23, "film's_bonds_changed": {"broken": {"La–O": 2}, "made": {"La–O": 3}}, "neighbours_Å": "O 2.03, O 2.15, O 2.30, La 3.64", "guest's_Bader_charge_e": 0.39, "cell's_moment_μB": 4.0, "guest's_Hirshfeld_moment_μB": 3.06, "highest_filled_level": {"over_the_film's_valence_edge_eV": 2.81, "share_on_the_guest": 0.51}, "lowest_empty_level": {"over_the_film's_valence_edge_eV": 4.33, "share_on_the_guest": 0.47}, "atoms_within_3.6_Å_of_the_guest_xyz": "O 0.06 1.27 -1.59; O 0.05 -1.24 1.76; O -1.69 0.98 1.22; Si 1.31 -0.68 2.59; O 1.23 0.99 2.63; La -2.25 1.90 -1.02; La -1.13 -2.99 0.35; La -0.04 -0.29 -3.31; O -0.50 3.32 0.00; Si -2.81 -0.03 1.89; La 1.77 2.78 -0.86; O 1.01 -3.23 -0.53; O -2.69 -1.64 1.57; O 3.22 0.55 -1.47"}}}, "+1": {"mean_from_its_crystal_eV": {"r²SCAN+rVV10": 2.05, "PBEsol": 2.91}, "mean_from_the_free_atom_eV": {"r²SCAN": -3.38, "r²SCAN+rVV10": -3.93, "PBEsol": -4.21, "HSE06": -2.95, "DD-PBE0": -2.98}, "r²SCAN_lowest_sites": {"cell 1": {"charge_correction_in_that_eV": 0.11, "film's_bonds_changed": {"broken": {"La–O": 43, "Si–O": 2}, "made": {"La–O": 37, "Si–O": 2}}, "neighbours_Å": "O 2.04, O 2.14, O 2.15, O 2.18", "guest's_Bader_charge_e": 1.0, "cell's_moment_μB": 3.0, "guest's_Hirshfeld_moment_μB": 2.63, "atoms_within_3.6_Å_of_the_guest_xyz": "O 0.15 0.69 -1.91; O 1.91 -0.89 -0.34; O -1.95 0.65 0.65; O -0.19 -1.23 1.78; O -0.91 -2.54 -1.37; Si 3.25 0.03 -0.03; Si -3.36 -0.06 0.36; Si -0.20 -0.63 3.34; La -1.17 2.57 1.93; O 3.14 1.65 -0.34"}, "cell 2": {"from_its_crystal_eV": 2.84, "charge_correction_in_that_eV": 0.13, "film's_bonds_changed": {"made": {"La–O": 1}}, "neighbours_Å": "O 2.02, O 2.13, O 2.17, O 2.21", "guest's_Bader_charge_e": 0.9, "cell's_moment_μB": 3.0, "guest's_Hirshfeld_moment_μB": 2.3, "highest_filled_level": {"over_the_film's_valence_edge_eV": 2.56, "share_on_the_guest": 0.6}, "lowest_empty_level": {"over_the_film's_valence_edge_eV": 4.14, "share_on_the_guest": 0.46}, "atoms_within_3.6_Å_of_the_guest_xyz": "O 0.07 1.42 -1.43; O 0.25 -1.04 1.85; O -1.35 1.12 1.28; O 0.78 -1.92 -0.78; Si 1.49 -0.26 2.51; La -0.99 -2.80 0.62; O 1.32 1.41 2.53; La -2.27 2.19 -0.72; Si -2.55 0.23 2.02; O -2.52 -1.39 1.78; Si 0.90 -2.53 -2.30; La -0.17 0.36 -3.52; O -0.41 3.54 0.24; La 1.80 3.04 -0.64"}}}, "+2": {"mean_from_its_crystal_eV": {"r²SCAN": 0.74, "r²SCAN+rVV10": 0.56, "PBEsol": 1.66}, "mean_from_the_free_atom_eV": {"r²SCAN": -4.87, "r²SCAN+rVV10": -5.43, "PBEsol": -5.46, "HSE06": -4.67, "DD-PBE0": -4.86}, "r²SCAN_lowest_sites": {"cell 1": {"from_its_crystal_eV": 0.43, "charge_correction_in_that_eV": 0.42, "film's_bonds_changed": {"broken": {"La–O": 41, "Si–O": 2}, "made": {"La–O": 38, "Si–O": 2}}, "neighbours_Å": "O 2.04, O 2.14, O 2.15, O 2.18, O 2.67", "guest's_Bader_charge_e": 1.42, "cell's_moment_μB": 4.0, "guest's_Hirshfeld_moment_μB": 3.12, "highest_filled_level": {"over_the_film's_valence_edge_eV": 2.71, "share_on_the_guest": 0.65}, "atoms_within_3.6_Å_of_the_guest_xyz": "O 0.24 0.79 -1.86; O 1.97 -0.80 -0.15; O -1.86 0.81 0.69; O -0.05 -1.12 1.87; O -0.74 -2.29 -1.16; Si 3.26 0.20 0.10; Si -3.28 0.08 0.43; O 2.84 1.79 0.10; Si -0.05 -0.48 3.41; La -0.55 -0.88 -3.39"}, "cell 2": {"from_its_crystal_eV": 1.06, "charge_correction_in_that_eV": 0.17, "film's_bonds_changed": {"broken": {"La–O": 13, "Si–O": 1}, "made": {"La–O": 10, "Si–O": 1}}, "neighbours_Å": "O 2.08, O 2.09, O 2.11, O 2.18, O 2.26, La 3.15", "guest's_Bader_charge_e": 1.48, "cell's_moment_μB": 4.0, "guest's_Hirshfeld_moment_μB": 2.92, "highest_filled_level": {"over_the_film's_valence_edge_eV": 2.39, "share_on_the_guest": 0.65}, "lowest_empty_level": {"over_the_film's_valence_edge_eV": 4.15, "share_on_the_guest": 0.35}}}}, "+3": {"mean_from_its_crystal_eV": {"r²SCAN": 0.35, "r²SCAN+rVV10": 0.15, "PBEsol": 0.91}, "mean_from_the_free_atom_eV": {"r²SCAN": -5.26, "r²SCAN+rVV10": -5.83, "PBEsol": -6.21, "HSE06": -5.24, "DD-PBE0": -5.47}, "r²SCAN_lowest_sites": {"cell 1": {"from_its_crystal_eV": 0.05, "charge_correction_in_that_eV": 0.98, "film's_bonds_changed": {"broken": {"La–O": 42, "Si–O": 2}, "made": {"La–O": 41, "Si–O": 2}}, "neighbours_Å": "O 1.85, O 2.03, O 2.07, O 2.18, O 2.65", "guest's_Bader_charge_e": 1.8, "cell's_moment_μB": 3.0, "guest's_Hirshfeld_moment_μB": 2.39, "highest_filled_level": {"over_the_film's_valence_edge_eV": 1.68, "share_on_the_guest": 0.63}, "lowest_empty_level": {"over_the_film's_valence_edge_eV": 2.97, "share_on_the_guest": 0.61}, "atoms_within_3.6_Å_of_the_guest_xyz": "O 0.19 0.70 -1.70; O -1.76 0.74 0.69; O 1.92 -0.76 0.01; O 0.00 -1.10 1.89; O -0.69 -2.29 -1.14; Si -3.22 0.03 0.50; Si 3.25 0.23 0.19; O 2.79 1.81 0.25; Si 0.00 -0.47 3.43"}, "cell 2": {"from_its_crystal_eV": 0.65, "charge_correction_in_that_eV": 0.75, "film's_bonds_changed": {"broken": {"La–O": 33, "Si–O": 3}, "made": {"La–O": 34, "Si–O": 3}}, "guest's_Bader_charge_e": 1.67, "cell's_moment_μB": 1.0, "guest's_Hirshfeld_moment_μB": 0.94, "highest_filled_level": {"over_the_film's_valence_edge_eV": 2.31, "share_on_the_guest": 0.54}, "lowest_empty_level": {"over_the_film's_valence_edge_eV": 3.61, "share_on_the_guest": 0.45}, "atoms_within_3.6_Å_of_the_guest_xyz": "O -1.08 0.50 1.28; O 0.38 1.74 -0.76; O 0.77 -1.94 0.07; O -0.46 -0.48 -2.13; Si 0.46 -2.54 1.56; O 0.41 -1.36 2.70; Si -1.78 -1.44 -2.18; O -2.90 -0.84 -1.17; La -1.30 3.07 0.59; O 0.79 2.87 1.79; La 2.69 2.13 0.62"}}}, "+4": {"mean_from_its_crystal_eV": {"r²SCAN": -0.06, "r²SCAN+rVV10": -0.26, "PBEsol": 0.5}, "mean_from_the_free_atom_eV": {"r²SCAN": -5.67, "r²SCAN+rVV10": -6.25, "PBEsol": -6.62, "HSE06": -5.79, "DD-PBE0": -6.1}, "r²SCAN_lowest_sites": {"cell 1": {"from_its_crystal_eV": -0.24, "charge_correction_in_that_eV": 1.56, "film's_bonds_changed": {"broken": {"La–O": 44, "Si–O": 2}, "made": {"La–O": 41, "Si–O": 2}}, "neighbours_Å": "O 1.85, O 1.87, O 2.13, O 2.15, O 2.17, O 2.45", "guest's_Bader_charge_e": 2.26, "cell's_moment_μB": 2.0, "guest's_Hirshfeld_moment_μB": 1.55, "highest_filled_level": {"over_the_film's_valence_edge_eV": 2.05, "share_on_the_guest": 0.6}, "lowest_empty_level": {"over_the_film's_valence_edge_eV": 3.14, "share_on_the_guest": 0.59}, "atoms_within_3.6_Å_of_the_guest_xyz": "O 0.54 1.70 0.49; O -0.03 0.34 -1.84; O -1.84 0.60 0.89; O 2.02 -0.67 -0.26; O 0.08 -1.12 1.86; O -0.91 -2.17 -0.68; Si 3.35 0.20 0.16; Si -3.33 0.11 0.52; Si 0.08 -0.41 3.39; Si 0.15 -3.35 -1.03; O 0.28 1.19 3.31; La -0.98 2.74 2.06"}, "cell 2": {"from_its_crystal_eV": 0.13, "charge_correction_in_that_eV": 1.36, "film's_bonds_changed": {"broken": {"La–O": 30, "Si–O": 3}, "made": {"La–O": 28, "Si–O": 3}}, "neighbours_Å": "O 1.79, O 1.89, O 2.12, O 2.16, O 2.19", "guest's_Bader_charge_e": 2.1, "cell's_moment_μB": 2.0, "guest's_Hirshfeld_moment_μB": 1.49, "highest_filled_level": {"over_the_film's_valence_edge_eV": 2.1, "share_on_the_guest": 0.58}, "lowest_empty_level": {"over_the_film's_valence_edge_eV": 3.48, "share_on_the_guest": 0.54}, "atoms_within_3.6_Å_of_the_guest_xyz": "O -1.41 0.64 0.90; O 0.65 1.64 -0.66; O 0.80 -1.96 -0.06; O 0.63 -0.55 1.99; O -0.48 -0.30 -2.12; Si 0.65 -2.15 1.57; Si -1.76 -1.30 -2.22; O -2.91 -0.73 -1.24; La -1.21 3.07 0.63; O -0.82 -2.82 1.77; O 0.95 2.83 1.83"}}}, "+5": {"mean_from_its_crystal_eV": {"r²SCAN": 0.11, "r²SCAN+rVV10": -0.11, "PBEsol": 0.38}, "mean_from_the_free_atom_eV": {"r²SCAN": -5.51, "r²SCAN+rVV10": -6.1, "PBEsol": -6.74, "HSE06": -5.7, "DD-PBE0": -6.02}, "r²SCAN_lowest_sites": {"cell 1": {"from_its_crystal_eV": -0.07, "charge_correction_in_that_eV": 2.47, "film's_bonds_changed": {"broken": {"La–O": 44, "Si–O": 2}, "made": {"La–O": 41, "Si–O": 2}}, "neighbours_Å": "O 1.74, O 1.82, O 2.05, O 2.06, O 2.15, O 2.42", "guest's_Bader_charge_e": 2.57, "cell's_moment_μB": 1.0, "guest's_Hirshfeld_moment_μB": 0.78, "highest_filled_level": {"over_the_film's_valence_edge_eV": 1.07, "share_on_the_guest": 0.6}, "lowest_empty_level": {"over_the_film's_valence_edge_eV": 2.33, "share_on_the_guest": 0.58}, "atoms_within_3.6_Å_of_the_guest_xyz": "O -0.24 0.21 -1.71; O 0.58 1.64 0.52; O -1.77 0.58 0.86; O 1.97 -0.62 -0.14; O 0.12 -1.06 1.86; O -0.89 -2.19 -0.52; Si -3.28 0.08 0.55; Si 3.34 0.25 0.20; Si 0.12 -0.37 3.41; Si 0.17 -3.33 -0.98; O 0.33 1.22 3.35"}, "cell 2": {"from_its_crystal_eV": 0.29, "charge_correction_in_that_eV": 2.33, "film's_bonds_changed": {"broken": {"La–O": 30, "Si–O": 3}, "made": {"La–O": 31, "Si–O": 3}}, "neighbours_Å": "O 1.70, O 1.86, O 2.04, O 2.07, O 2.10", "guest's_Bader_charge_e": 2.44, "cell's_moment_μB": 1.0, "guest's_Hirshfeld_moment_μB": 0.76, "highest_filled_level": {"over_the_film's_valence_edge_eV": 0.64, "share_on_the_guest": 0.58}, "lowest_empty_level": {"over_the_film's_valence_edge_eV": 2.24, "share_on_the_guest": 0.58}, "atoms_within_3.6_Å_of_the_guest_xyz": "O -1.42 0.54 0.76; O 0.74 1.61 -0.59; O 0.89 -0.36 1.80; O 0.86 -1.88 -0.11; O -0.36 -0.29 -2.04; Si 0.81 -2.03 1.55; Si -1.65 -1.29 -2.24; O -2.83 -0.71 -1.30; O -0.68 -2.62 1.81; La -1.11 3.23 0.61; O 1.05 2.91 1.82; O -2.79 2.08 -0.91"}}}}, "doubts": ["The cells are too small for a higher charge, which may be stabler.", "Some of these results are doubtful; see the notes after them."], "notes_on_the_results": {"doubts": ["At charge +4, the cells' sites rank quite differently in DD-PBE0 than in r²SCAN, so the mean there is probably too high, and its levels unsure.", "At charge +5, the cells' sites rank quite differently in DD-PBE0 than in r²SCAN, so the mean there is probably too high, and its levels unsure."]}, "run_times": ["the guest's starting places, by geometry alone, 2 runs: 10 to 11 s each on 4 vCPUs (AMD EPYC).", "relaxations with a learned potential, and not DFT, 24 runs (111 atoms): 7 to 44 s each on one shared H100.", "relaxations at each charge, in r²SCAN at the searches' cutoff, in our DFT code, 2 runs (111 atoms): 5,528 to 16,112 s each on 16 vCPUs (AMD EPYC, Intel Xeon).", "relaxations at each charge, in r²SCAN at the searches' cutoff, in our DFT code, 15 runs (111 atoms): 720 to 15,322 s each on 4 vCPUs (AMD EPYC, AMD EPYC 9755, Intel Xeon).", "relaxations of the film with the guest taken out, in r²SCAN at the searches' cutoff, in our DFT code, 8 runs (110 atoms): 180 to 1,663 s each on 4 vCPUs (AMD EPYC 9755).", "single points in r²SCAN, with the search for lower states, in our DFT code, 8 runs (110 atoms): 80 to 518 s each on 8 vCPUs (AMD EPYC 9755).", "single points in r²SCAN, then r²SCAN+rVV10, then PBEsol, with the search for lower states, in our DFT code, 14 runs (110 to 111 atoms): 94 to 1,717 s each on 8 vCPUs (AMD EPYC, AMD EPYC 9755, Intel Xeon).", "single points in HSE06, then DD-PBE0, with the search for lower states, in our DFT code, 2 runs (110 atoms): 14 to 22 s each on one H200.", "single points in HSE06, then DD-PBE0, with the search for lower states, in our DFT code, 12 runs (111 atoms): 32 to 59 s each on one H100.", "the free atom in r²SCAN, in our DFT code (1 atoms): 24 s on 8 vCPUs (AMD EPYC).", "the free atom in r²SCAN+rVV10, in our DFT code (1 atoms): 32 s on 8 vCPUs (AMD EPYC).", "the free atom in PBEsol, in our DFT code (1 atoms): 15 s on 8 vCPUs (AMD EPYC).", "the free atom in HSE06, in our DFT code (1 atoms): 23 s on 8 vCPUs (AMD EPYC).", "the free atom in DD-PBE0, in our DFT code (1 atoms): 43 s on 8 vCPUs (AMD EPYC).", "the guest's own crystal, relaxed in r²SCAN, in our DFT code (1 atoms): 11 s on 8 vCPUs (AMD EPYC).", "the guest's own crystal, relaxed in r²SCAN+rVV10, in our DFT code (1 atoms): 14 s on 8 vCPUs (AMD EPYC).", "the guest's own crystal, relaxed in PBEsol, in our DFT code (1 atoms): 8 s on 8 vCPUs (AMD EPYC)."]}